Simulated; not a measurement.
{"formula": "Sr3Ag3Au8", "space_group": "Immm", "property": "relaxed structure and formation energy", "method": {"name": "r²SCAN", "program": "dft", "known_error": "On alloys and other crystals with few anions or none in our tests, it missed measured formation enthalpies by 0.05 eV per atom and volumes by 1.5% on average. Its competing phases and elements may have used any of our builds. Put on one zero, their energies agreed within 0.13 meV per atom in nine of ten, but about one magnetic run in fifty ended in another state."}, "notes": ["A learned potential took the relaxation's first steps, and DFT finished it. No distortion of lower symmetry was looked for, except any that an order of spins or orbitals brings, so the crystal may be unstable against one.", "The values with spin–orbit coupling rest on a further run, with no atom moved. All the others leave it out.", "The hull is built from a list of measured and predicted phases of these elements, in the same method. Most of those were relaxed by a learned potential and then loosely by DFT, which in a few left the potential's cell as it was.", "In our tests the cohesive energies of 22 transition metals missed by 0.4 eV per atom on average, and a compound carries its elements' errors in proportion.", "The states at the Fermi level are averaged over about 0.1 eV.", "A label such as Sr1 counts that element's sites, in the structure's order.", "The formation energy is relative to fcc Sr (ferromagnetic in r²SCAN, unlike the real metal; the moments lower that metal by about 8 meV per Sr atom), fcc Ag and fcc Au.", "Our list of phases has no other structure of this formula, so none was compared."], "structure": {"cell": {"a": 4.625, "b": 9.772, "c": 13.881}, "sites": [["Sr", "2a", 0, 0, 0], ["Sr", "4i", 0, 0, 0.2942], ["Ag", "2d", 0.5, 0, 0.5], ["Ag", "4h", 0, 0.1824, 0.5], ["Au", "8l", 0, 0.2835, 0.1268], ["Au", "8l", 0, 0.3609, 0.337]], "relaxed_in": "r²SCAN", "before_relaxation": {"source": "a calculated one from the Alexandria database", "space_group": "Immm", "cell": {"a": 4.705, "b": 9.824, "c": 13.99}, "sites": [["Sr", "2a", 0, 0, 0], ["Sr", "4i", 0, 0, 0.2945], ["Ag", "2d", 0.5, 0, 0.5], ["Ag", "4h", 0, 0.1815, 0.5], ["Au", "8l", 0, 0.2818, 0.1271], ["Au", "8l", 0, 0.3602, 0.3357]]}}, "values": {"formation_energy_eV_per_atom": -0.518, "energy_above_hull_meV_per_atom": 21, "cohesive_energy_eV_per_atom": 3.47, "band_gap_eV": 0.0, "states_at_fermi_level_per_eV_per_atom": 0.27, "unenhanced_sommerfeld_coefficient_mJ_per_K2_per_mol_of_atoms": 0.64, "density_g_per_cm3": 11.45, "volume_Å3_per_atom": 22.41, "magnetic_order": "none", "formation_energy_with_spin_orbit_eV_per_atom": -0.511, "band_gap_with_spin_orbit_eV": 0.0, "states_at_fermi_level_with_spin_orbit_per_eV_per_atom": 0.28, "dimensions_of_bonding": 3, "is_polar": false, "nearest_neighbours_Å": {"Au–Au": 2.72, "Ag–Au": 2.75, "Sr–Au": 3.24}, "neighbours": {"Sr1": "12 Au (4 at 3.28 and 8 at 3.51 Å)", "Sr2": "12 Au at 3.24 to 3.62 Å and 4 Ag (2 at 3.37 and 2 at 3.68 Å)", "Ag1": "4 Au at 2.75 Å, 4 Ag at 2.92 Å and 4 Sr at 3.68 Å", "Ag2": "6 Au (2 at 2.86 and 4 at 2.92 Å), 3 Ag (2 at 2.92 and 1 at 3.56 Å) and 2 Sr at 3.37 Å", "Au1": "3 Ag (1 at 2.75 and 2 at 2.92 Å), 3 Au (2 at 2.76 and 1 at 3.01 Å) and 4 Sr (1 at 3.28, 2 at 3.32 and 1 at 3.62 Å) [1 more Au at 3.52 Å]", "Au2": "4 Au (1 at 2.72, 2 at 2.76 and 1 at 3.01 Å), 1 Ag at 2.86 Å and 5 Sr (2 at 3.24, 2 at 3.51 and 1 at 3.58 Å)"}, "lowest_mixture_of_other_formulas": [{"formula": "SrAu2", "space_group": "Imma", "share_of_atoms": 0.571, "formation_energy_eV_per_atom": -0.793, "structure_is_from": "the Materials Project"}, {"formula": "Ag3Au", "space_group": "Pm-3m", "share_of_atoms": 0.286, "formation_energy_eV_per_atom": -0.059, "structure_is_from": "the Materials Project"}, {"formula": "SrAu5", "space_group": "P6/mmm", "share_of_atoms": 0.143, "formation_energy_eV_per_atom": -0.482, "structure_is_from": "the Materials Project"}], "energy_above_that_mixture_meV_per_atom": 21}, "notes_on_the_results": {"notes": ["The relaxed crystal is itself among the listed phases, one from Alexandria.", "No lower state came from starting with parallel spins."]}, "run_times": {"relaxation_and_ground_state": ["The learned potential PET-MAD, first guess at the structure, which DFT may not use (14 atoms): 10 s on 4 vCPUs (Intel Xeon).", "r²SCAN single point, 2 runs (14 atoms): 23 s (45 k-points, spin-polarised) and 24 s (135 k-points, light settings) on 4 vCPUs (Intel Xeon).", "r²SCAN single point, 3 runs (14 atoms): from 11 s (135 k-points, spin-polarised, light settings) to 21 s (288 k-points) on 16 vCPUs, summing to 43 s.", "r²SCAN relaxation, 2 runs (14 atoms): 19 s (288 k-points, 4 steps) and 20 s (135 k-points, 5 steps) on 16 vCPUs (Intel Xeon).", "r²SCAN single point with band energies (14 atoms, 135 k-points, bands at 148 k-points): 37 s on 16 vCPUs (Intel Xeon).", "r²SCAN single point with density of states (14 atoms, 81 k-points, 648-point k-mesh for the density of states): 14 s on 16 vCPUs (AMD EPYC).", "r²SCAN+SOC single point with density of states (14 atoms, 81 k-points, 648-point k-mesh for the density of states): 85 s on 16 vCPUs (Intel Xeon).", "Together these used 62 vCPU-minutes."]}}